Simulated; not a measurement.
{"formula": "RbRa2Ni2F9", "space_group": "R3m", "property": "phonon spectrum", "method": {"name": "harmonic phonons by finite displacements in r²SCAN+U", "program": "The DFT code for the forces and phonopy 4.13 for the interpolation, with our own scripts for the force constants and sums", "known_error": "In our tests of r²SCAN on magnetic insulators, mostly with a U, the highest optical frequency at Γ, without any longitudinal shift, was typically 1% from the measured one and at worst 35% (17 crystals), and the entropy, which lacks the spins' part, up to 22% too low (4)."}, "notes": ["The force constants are from frozen waves at 4 distinct wavevectors, on a superlattice that is at least 11 Å across.", "The LO–TO splitting is from Born charges and ε∞ found by perturbation theory with PBEsol+U, on the crystal as relaxed in PBEsol+U, with a U of 6.2 eV on Ni, so the longitudinal modes and the highest frequency are less sure than the rest.", "The optical frequencies at Γ are without the shift of the longitudinal modes.", "The sums over the modes are given whether or not the crystal survives to each temperature, and leave out anharmonicity, thermal expansion and the spins' part.", "The forces are those of its calculated ferrimagnetic order at 0 K.", "An instability between the calculated wavevectors could be missed, as could a weak one to a uniform strain.", "The Debye temperature is that of a Debye spectrum with the same mean frequency, and can lie far from the usual one, which rests on the sound waves.", "The dispersion's lines are in the reciprocal axes of the conventional cell, and run from Γ up to the wave that doubles the primitive cell. A point with * is interpolated, which is least sure for the lowest branches, and can make a real mode imaginary. At ζ = 0 the longitudinal modes have their shift for that direction.", "Wavevectors q are in the reciprocal axes of the conventional cell.", "The vibrations are calculated without spin–orbit coupling, which can shift them with such heavy atoms.", "The remaining notes are on the crystal's structure and ground state.", "Nearly all the compounds of Ra from which the hull is built are copies of like elements' compounds, so a missing competing phase is likelier than usual.", "In our tests on five chlorides and bromides, the gap in r²SCAN with a U was up to 1.5 eV too narrow. We have tested no fluoride, whose gap may be several eV too narrow.", "r²SCAN+U can choose the wrong magnetic order, or give one to a crystal that really has none."], "values": {"has_imaginary_modes": false, "highest_frequency_cm-1": 486, "optical_frequencies_at_gamma_cm-1": [70, 70, 86, 91, 91, 100, 101, 102, 102, 105, 121, 121, 132, 147, 147, 185, 205, 205, 212, 212, 212, 229, 229, 234, 235, 235, 246, 257, 257, 306, 309, 309, 388, 397, 397, 406, 406, 467, 477], "highest_longitudinal_frequency_at_gamma_cm-1": 484, "frequencies_at_zone_boundary_cm-1": {"q = (0, 0, 3/2)": [43, 43, 53, 53, 70, 86, 92, 92, 92, 93, 104, 104, 121, 123, 123, 139, 145, 145, 188, 188, 188, 211, 228, 228, 229, 229, 236, 236, 241, 255, 255, 294, 298, 309, 309, 399, 399, 404, 404, 437, 472, 486], "q = (1/2, 0, 1/2)": [54, 57, 62, 68, 74, 88, 89, 92, 104, 104, 109, 121, 132, 134, 151, 161, 163, 168, 178, 184, 187, 205, 209, 217, 223, 224, 236, 244, 256, 260, 276, 278, 310, 315, 348, 362, 397, 405, 416, 448, 461, 468], "q = (0, 1/2, 1)": [56, 57, 64, 66, 74, 84, 90, 96, 104, 110, 116, 120, 128, 138, 142, 149, 166, 168, 176, 190, 196, 197, 209, 219, 223, 226, 233, 242, 258, 259, 267, 279, 310, 316, 346, 365, 399, 403, 425, 433, 464, 474]}, "dispersion_cm-1": {"(ζ, 0, 0)": {"ζ = 0": [0, 0, 0, 70, 73, 86, 91, 91, 100, 101, 102, 102, 105, 121, 132, 144, 147, 162, 185, 205, 205, 212, 212, 212, 229, 234, 235, 235, 245, 246, 257, 288, 306, 309, 309, 388, 397, 397, 406, 464, 467, 477], "ζ = 3/4*": [44, 49, 60, 63, 72, 85, 91, 91, 101, 104, 108, 112, 121, 121, 136, 146, 156, 167, 180, 183, 198, 209, 211, 224, 224, 229, 237, 239, 251, 256, 256, 289, 308, 309, 323, 388, 398, 404, 417, 436, 466, 477], "ζ = 3/2": [56, 57, 64, 66, 74, 84, 90, 96, 104, 110, 116, 120, 128, 138, 142, 149, 166, 168, 176, 190, 196, 197, 209, 219, 223, 226, 233, 242, 258, 259, 267, 279, 310, 316, 346, 365, 399, 403, 425, 433, 464, 474]}, "(ζ, ζ, 0)": {"ζ = 0": [0, 0, 0, 70, 73, 86, 91, 91, 100, 101, 102, 102, 105, 121, 132, 144, 147, 162, 185, 205, 205, 212, 212, 212, 229, 234, 235, 235, 245, 246, 257, 288, 306, 309, 309, 388, 397, 397, 406, 464, 467, 477], "ζ = 1/3*": [56, 58, 63, 73, 77, 80, 93, 96, 102, 112, 119, 122, 137, 138, 144, 149, 163, 170, 181, 184, 190, 198, 208, 223, 225, 230, 232, 248, 249, 265, 271, 276, 314, 315, 350, 354, 398, 401, 434, 442, 457, 466], "ζ = 1/2": [56, 57, 64, 66, 74, 84, 90, 96, 104, 110, 116, 120, 128, 138, 142, 149, 166, 168, 176, 190, 196, 197, 209, 219, 223, 226, 233, 242, 258, 259, 267, 279, 310, 316, 346, 365, 399, 403, 425, 433, 464, 474]}, "(0, 0, ζ)": {"ζ = 0": [0, 0, 0, 70, 70, 86, 91, 91, 101, 101, 102, 102, 121, 121, 132, 135, 147, 147, 185, 205, 205, 212, 212, 212, 229, 229, 235, 235, 244, 257, 257, 285, 307, 309, 309, 397, 397, 406, 406, 439, 467, 484], "ζ = 3/4*": [26, 26, 43, 64, 64, 86, 92, 92, 97, 100, 103, 103, 122, 122, 128, 136, 146, 146, 187, 194, 194, 211, 222, 222, 230, 230, 235, 235, 242, 256, 256, 288, 304, 309, 309, 398, 398, 405, 405, 438, 470, 485], "ζ = 3/2": [43, 43, 53, 53, 70, 86, 92, 92, 92, 93, 104, 104, 121, 123, 123, 139, 145, 145, 188, 188, 188, 211, 228, 228, 229, 229, 236, 236, 241, 255, 255, 294, 298, 309, 309, 399, 399, 404, 404, 437, 472, 486]}}, "density_of_states": {"bin_width_cm-1": 25, "percent_of_modes": [0, 2, 9, 8, 11, 8, 5, 7, 9, 8, 7, 2, 5, 2, 1, 3, 4, 3, 4, 1]}, "mean_frequency_cm-1": 214, "mean_frequency_by_element_cm-1": {"Rb": 92, "Ra": 79, "Ni": 233, "F": 253}, "debye_temperature_of_the_mean_frequency_K": 411, "widest_gap_cm-1": 0, "zero_point_energy_meV_per_atom": 39.8, "vibrational_free_energy_meV_per_atom": {"50 K": 39, "100 K": 36, "200 K": 19, "298 K": -7, "600 K": -129, "1000 K": -349}, "vibrational_entropy_J_per_K_mol_atoms": {"50 K": 3.2, "100 K": 9.8, "200 K": 21.5, "298 K": 30.0, "600 K": 46.4, "1000 K": 58.9}, "isochoric_heat_capacity_J_per_K_mol_atoms": {"50 K": 6.1, "100 K": 13.2, "200 K": 20.0, "298 K": 22.4, "600 K": 24.2, "1000 K": 24.7}, "isochoric_specific_heat_at_298_K_J_per_g_K": 0.38, "mean_on_site_force_constant_N_per_m": {"Rb": 46, "Ra": 101, "Ni": 235, "F": 85}, "rms_displacement_along_one_axis_at_298_K_Å": {"Rb": 0.114, "Ra": 0.09, "Ni": 0.081, "F": 0.114}, "rms_displacement_along_one_axis_at_0_K_Å": {"Rb": 0.048, "Ra": 0.033, "Ni": 0.041, "F": 0.066}, "rms_displacement_by_axis_at_298_K_Å": {"Rb": {"c": 0.119, "perpendicular to c": 0.112}, "Ra": {"c": 0.087, "perpendicular to c": 0.091}, "Ni": {"c": 0.087, "perpendicular to c": 0.078}, "F": {"c": 0.114, "perpendicular to c": 0.114}}}, "structure": {"cell": {"a": 5.854, "c": 21.418}, "sites": [["Rb", "3a", 0, 0, 0], ["Ra", "3a", 0, 0, 0.2149], ["Ra", "3a", 0, 0, 0.4207], ["Ni", "3a", 0, 0, 0.6057], ["Ni", "3a", 0, 0, 0.8244], ["F", "9b", 0.1633, 0.8367, 0.5456], ["F", "9b", 0.1661, 0.8339, 0.3183], ["F", "9b", 0.1655, 0.8345, 0.7771]], "relaxed_in": "r²SCAN+U (U = 2.4 eV on Ni)", "starting_structure": "a guess, made by putting other elements into another crystal's structure, with its cell estimated from like compounds, by learned potentials and a fit to DFT's volumes"}, "ground_state": {"method": "r²SCAN+U", "program": "dft", "energy_above_hull_meV_per_atom": 0, "magnetic_order": "ferrimagnetic"}, "notes_on_the_results": {"notes": ["The zone's boundary is listed only where a wave doubles the cell. The softest mode there has 62% of its kinetic energy on Ra, 21% on F and 15% on Ni, and moves the atoms mostly perpendicular to c. Ra moves furthest.", "The spectrum has no gap wider than 6 cm⁻¹.", "The remaining notes are on the crystal's structure and ground state.", "Its opposed Ni moments are equal, as in an antiferromagnet, and it counts as ferrimagnetic only because no symmetry relates their sites."]}, "run_times": {"this_property": ["r²SCAN+U single point (14 atoms, 4×4×4 k-mesh, spin-polarised): 1.8 min on 4 vCPUs (Intel Xeon).", "r²SCAN+U single point, 86 runs (spin-polarised): from 23 s to 2.9 min (both of those: 14 atoms, 4×4×4 k-mesh) on 16 vCPUs, summing to 95 min.", "PBEsol+U single point, 2 runs (14 atoms, spin-polarised): 28 s (196 k-points) and 31 s (50 k-points) on 4 vCPUs.", "PBEsol+U relaxation (14 atoms, 50 k-points, spin-polarised, 8 steps): 63 s on 4 vCPUs (AMD EPYC).", "PBEsol+U single point with band energies (14 atoms, 196 k-points, bands at 49 k-points, spin-polarised): 51 s on 16 vCPUs (Intel Xeon).", "PBEsol+U single point with band energies, 2 runs (14 atoms, 196 k-points, spin-polarised): 35 s (bands at 11 k-points) and 2.2 min (bands at 28 k-points) on 4 vCPUs.", "PBEsol+U DFPT permittivity and Born charges with their ground state (14 atoms, 50 k-points, 72-point k-mesh for the field's response in a reduced basis, spin-polarised): 96 s on 16 vCPUs (AMD EPYC).", "phonopy, phonon spectrum and thermal properties from given force constants (14 atoms): 5 s on 4 vCPUs (AMD EPYC).", "phonopy, phonon density of states from given force constants (14 atoms): 2 s on 4 vCPUs (AMD EPYC).", "phonopy, phonon dispersion from given force constants (14 atoms): 2 s on 4 vCPUs (AMD EPYC).", "Together these used 27 vCPU-hours."]}}